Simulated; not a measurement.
{"formula": "Ca2Lu2CSb2", "space_group": "I4/mmm", "property": "relaxed structure and formation energy", "method": {"name": "r²SCAN+rVV10", "program": "dft"}, "notes": ["A learned potential took the relaxation's first steps, and DFT finished it. No distortion of lower symmetry was looked for, except any that an order of spins or orbitals brings, so the crystal may be unstable against one.", "The values with spin–orbit coupling rest on a further run, with no atom moved. All the others leave it out.", "The hull is built from a list of measured and predicted phases of these elements, in the same method. Most of those were relaxed by a learned potential and then loosely by DFT, which in a few left the potential's cell as it was.", "The states at the Fermi level are averaged over about 0.1 eV.", "Our list of phases has no other structure of this formula, so none was compared."], "structure": {"cell": {"a": 4.695, "c": 15.895}, "sites": [["Ca", "4e", 0, 0, 0.163], ["Lu", "4c", 0, 0.5, 0], ["C", "2a", 0, 0, 0], ["Sb", "4e", 0, 0, 0.3651]], "relaxed_in": "r²SCAN+rVV10", "before_relaxation": {"source": "a calculated one, made by putting other elements into a structure from the Materials Project or the Crystallography Open Database and relaxing it with the learned potential PET-OMat", "space_group": "I4/mmm", "cell": {"a": 4.74, "c": 16.025}, "sites": [["Ca", "4e", 0, 0, 0.1627], ["Lu", "4c", 0, 0.5, 0], ["C", "2a", 0, 0, 0], ["Sb", "4e", 0, 0, 0.3648]]}}, "values": {"formation_energy_eV_per_atom": -1.089, "energy_above_hull_meV_per_atom": 0, "cohesive_energy_eV_per_atom": 4.93, "band_gap_eV": 0.0, "states_at_fermi_level_per_eV_per_atom": 0.03, "unenhanced_sommerfeld_coefficient_mJ_per_K2_per_mol_of_atoms": 0.08, "density_g_per_cm3": 6.5, "volume_Å3_per_atom": 25.02, "magnetic_order": "none", "formation_energy_with_spin_orbit_eV_per_atom": -1.091, "band_gap_with_spin_orbit_eV": 0.0, "states_at_fermi_level_with_spin_orbit_per_eV_per_atom": 0.03, "dimensions_of_bonding": 3, "is_polar": false, "nearest_neighbours_Å": {"Lu–C": 2.35, "Ca–C": 2.59, "Lu–Sb": 3.18}, "neighbours": {"Ca": "1 C at 2.59 Å, 5 Sb (1 at 3.21 and 4 at 3.35 Å) and 4 Lu at 3.50 Å", "Lu": "2 C at 2.35 Å (180° apart), 4 Sb at 3.18 Å, 4 Lu at 3.32 Å and 4 Ca at 3.50 Å", "C": "4 Lu at 2.35 Å and 2 Ca at 2.59 Å [CLu₄Ca₂ octahedron]", "Sb": "4 Lu at 3.18 Å and 5 Ca (1 at 3.21 and 4 at 3.35 Å)"}, "lowest_mixture_of_other_formulas": [{"formula": "Ca3LuSb3", "space_group": "R3c", "share_of_atoms": 0.667, "formation_energy_eV_per_atom": -1.25, "structure_is_from": "our own calculations"}, {"formula": "Lu4C3", "space_group": "I-43d", "share_of_atoms": 0.333, "formation_energy_eV_per_atom": -0.54, "structure_is_by_analogy": true}], "energy_above_that_mixture_meV_per_atom": -76}, "notes_on_the_results": {"notes": ["The formation energy is relative to fcc Ca, hcp Lu (ferromagnetic in r²SCAN+rVV10, unlike the real metal; the moments lower that metal by about 25 meV per Lu atom), graphite and rhombohedral Sb.", "No moments survive from a start with parallel spins.", "It has no gap, as the valence and conduction bands overlap, by at least 0.31 eV.", "With spin–orbit coupling it has no gap, as the valence and conduction bands overlap by at least 0.30 eV. Without it there is none, as they overlap by at least 0.31 eV. The two overlaps come from different k-points, so a change in them needn't all be the coupling's."], "on_the_method": {"known_error": "On compounds with a large volume per atom in our tests, it missed measured formation enthalpies by 0.06 eV per atom and volumes by 1.7% on average. Its competing phases and elements may have used any of our builds. Put on one zero, their energies agreed within 0.13 meV per atom in nine of ten, but about one magnetic run in fifty ended in another state."}}, "run_times": {"relaxation_and_ground_state": ["The learned potential PET-MAD, first guess at the structure, which DFT may not use (7 atoms): 13 s on 4 vCPUs (AMD EPYC).", "r²SCAN+rVV10 single point, 4 runs (7 atoms): from 10 s (243 k-points, light settings) to 21 s (512 k-points) on 4 vCPUs (Intel Xeon), summing to 63 s.", "r²SCAN+rVV10 relaxation (7 atoms, 243 k-points, 5 steps): 12 s on 16 vCPUs (Intel Xeon).", "r²SCAN+rVV10 single point with band energies, 2 runs (7 atoms, 243 k-points): 8 s (bands at 128 k-points) and 15 s (bands at 387 k-points) on 16 vCPUs (Intel Xeon).", "r²SCAN+rVV10 single point with band energies (7 atoms, 243 k-points, bands at 6 k-points): 17 s on 4 vCPUs (Intel Xeon).", "r²SCAN+rVV10 single point with density of states (7 atoms, 147 k-points, 1,176-point k-mesh for the density of states): 44 s on 4 vCPUs (Intel Xeon).", "r²SCAN+rVV10+SOC single point with density of states (7 atoms, 147 k-points, 1,176-point k-mesh for the density of states): 27 s on 16 vCPUs (Intel Xeon).", "r²SCAN+rVV10+SOC single point with band energies (7 atoms, 147 k-points, bands at 11 k-points): 14 s on 16 vCPUs (Intel Xeon).", "Together these used 29 vCPU-minutes."]}}